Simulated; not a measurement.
{"material": "amorphous Si₇₀Y₁₈B₁₂ oxynitride with 57% N", "family": "silicate glasses and oxynitrides", "design": {"base": "Si", "second": "Y", "second_percent": 18, "third": "B", "third_percent": 12, "fourth": null, "fourth_percent": 0, "nitrogen": 57}, "nominal_atomic_percent": {"B": 4.92, "N": 33.64, "O": 25.37, "Si": 28.69, "Y": 7.38}, "method": "One cell of this glass, which learned potentials quenched from the melt and DFT then relaxed. One cell's values scatter about the glass's. Springs kept the hot anions from pairing. So fast a quench leaves more disorder than a real glass has, and the composition may really crystallise or unmix. VASP then calculated the cells in r²SCAN+rVV10 at one k-point, without spin. A cell counts as relaxed if no force is over 0.15 eV/Å. A learned potential proposes how the ions follow a strain or a field, and directions in which it slides are pinned. That can leave one cell's modulus a fifth too high. The moduli are Voigt's averages, an upper bound. Neighbours are counted within 1.32 times the cation's usual distance to its three nearest anions, and their means are over the cations. The mean bond length averages each kind of bond's median. The formation energy is from the elements' crystals and molecules, whose runs had their own cutoff and k-meshes, with no correction. The electrons' responses are plain r²SCAN's. The spectrum is of independent electrons on a finer mesh, with the empty bands raised by HSE06's shift. Tauc's line is fitted where α is 30,000 to 200,000 per cm, and no gap is given where it ends well below the cells' lowest transitions. The index is at 633 nm, from ε∞ in a finite field, with that spectrum's dispersion.", "check_against_measurements": {"summary": "Against measurements on dense films and bulk glasses of oxides and oxynitrides, this method's mean error, and its root-mean-square error in a change, were: density 1% low and 5% (45 cases); Young's modulus 18% low and 21% (29 cases); index 1% high and 3% (34 cases); dielectric constant κ 3% low and 37% (76 cases); Tauc gap 13% low and 23% (31 cases, and 1 with no value). Over amorphous materials of all sorts, they were 1% high and 2% for 50 bond lengths, and 1% high and 13% for 53 coordination numbers. No formation energy or thermal conductivity was compared.", "properties": {"density": {"bar": "met", "least_change_taken_as_resolved": "12%"}, "Young's modulus": {"bar": "missed, with an error in a change of 21% (23% among films), against a bar of 11% and 64% for predicting no change", "least_change_taken_as_resolved": "26%"}, "refractive index": {"bar": "missed, with an error in a change of 4.1% among films, against a bar of 3.5% and 19% for predicting no change", "least_change_taken_as_resolved": "7%"}, "dielectric constant κ": {"bar": "missed, with an error in a change of 37% (45% among films), against a bar of 15% and 90% for predicting no change", "least_change_taken_as_resolved": "57%"}, "Tauc gap": {"bar": "missed, with an error in a change of 23%, against a bar of 9% and 39% for predicting no change", "least_change_taken_as_resolved": "26%"}, "mean bond length": {"bar": "missed, with an error in a change of 2.7% among films, against a bar of 2% and 22% for predicting no change", "least_change_taken_as_resolved": "4%"}, "mean coordination number": {"bar": "missed, with an error in a change of 13% (15% among films), against a bar of 10% and 69% for predicting no change", "least_change_taken_as_resolved": "17%"}}}, "caution": "Some of these results are doubtful; see the notes after them.", "atoms_in_the_cell": {"B": 5, "N": 33, "O": 26, "Si": 28, "Y": 8}, "density_g_per_cm3": 3.266, "youngs_modulus_gpa": 136.194, "mean_coordination": 4.366, "mean_bond_length_angstrom": 1.875, "formation_energy_ev_per_atom": -1.957, "static_dielectric_constant": 8.992, "refractive_index": 1.896, "tauc_gap_ev": 4.553, "bulk_modulus_gpa": 104.939, "shear_modulus_gpa": 53.048, "electronic_dielectric_constant": 3.493, "hse06_gap_between_levels_at_gamma_ev": 4.067, "failures": [], "structure_from_the_learned_potential": {"cubic_cell_side_angstrom": 10.73, "positions_angstrom": {"B": [[7.016, 9.678, 7.764], [0.777, 3.638, 8.312], [4.125, 6.43, 2.418], [8.886, 0.526, 8.705], [7.675, 5.29, 4.46]], "N": [[4.297, 0.259, 10.219], [2.927, 0.589, 4.172], [8.253, 9.943, 8.452], [8.283, 7.821, 2.422], [4.463, 10.22, 2.222], [5.975, 10.683, 7.603], [3.557, 0.81, 6.824], [3.931, 7.989, 5.659], [2.789, 8.437, 10.23], [1.243, 9.658, 6.473], [2.797, 5.867, 5.89], [7.46, 9.12, 4.88], [7.685, 6.313, 5.439], [8.136, 1.5, 5.126], [7.901, 2.429, 2.267], [4.997, 2.242, 2.734], [9.48, 7.924, 6.512], [6.911, 6.069, 0.495], [8.262, 3.956, 4.812], [0.735, 4.621, 7.329], [8.246, 4.481, 9.879], [5.588, 0.371, 4.76], [10.506, 3.266, 9.303], [0.482, 8.212, 1.75], [1.715, 2.487, 8.456], [8.26, 1.648, 9.4], [5.384, 7.07, 2.636], [10.2, 9.201, 4.146], [10.318, 2.266, 3.356], [6.101, 2.649, 6.733], [10.291, 0.581, 8.379], [9.12, 9.303, 0.222], [0.148, 8.614, 8.907]], "O": [[8.564, 3.488, 7.357], [5.167, 5.299, 6.705], [1.945, 2.719, 3.036], [3.772, 5.868, 1.199], [0.793, 4.415, 4.751], [7.386, 5.38, 3.117], [4.253, 2.996, 8.342], [4.182, 7.216, 8.201], [0.936, 1.211, 5.323], [8.492, 7.228, 9.159], [0.536, 1.117, 0.139], [3.005, 6.506, 3.291], [2.863, 3.252, 6.159], [0.967, 0.036, 2.574], [0.848, 7.188, 5.228], [0.261, 4.758, 2.232], [2.158, 8.714, 3.877], [6.532, 0.735, 0.825], [6.06, 3.204, 0.412], [8.065, 10.528, 3.055], [6.804, 8.383, 7.27], [1.247, 6.214, 9.932], [9.652, 6.526, 0.589], [5.789, 4.705, 9.078], [5.78, 8.89, 0.064], [1.954, 10.602, 8.886]], "Si": [[6.316, 2.217, 1.793], [7.312, 0.143, 4.554], [8.889, 3.199, 8.975], [5.31, 0.934, 6.382], [0.674, 10.035, 8.072], [2.539, 7.243, 4.806], [1.411, 7.744, 9.639], [9.151, 8.747, 9.35], [0.82, 9.171, 3.075], [8.684, 2.571, 3.741], [7.844, 7.869, 6.079], [7.711, 2.879, 6.073], [2.239, 0.262, 5.688], [1.279, 1.334, 3.678], [1.842, 4.519, 6.052], [4.101, 6.602, 6.684], [4.409, 0.844, 3.349], [5.35, 4.001, 7.608], [5.276, 10.289, 0.721], [0.5, 1.697, 9.353], [0.033, 8.572, 5.668], [6.661, 4.526, 10.461], [3.018, 2.324, 7.476], [8.587, 8.999, 3.592], [8.469, 6.1, 10.321], [0.606, 3.641, 3.272], [6.953, 6.639, 2.187], [9.586, 8.05, 1.246]], "Y": [[4.741, 7.085, 10.356], [5.903, 1.511, 9.411], [5.045, 8.812, 3.994], [3.893, 9.581, 8.366], [9.12, 0.839, 1.104], [9.848, 5.624, 6.087], [2.332, 10.477, 0.487], [1.499, 6.162, 1.369]]}}, "structure_relaxed_by_dft": {"cubic_cell_side_angstrom": 10.73, "positions_angstrom": {"B": [[7.015, 9.688, 7.779], [0.778, 3.631, 8.297], [4.126, 6.43, 2.429], [8.884, 0.538, 8.695], [7.661, 5.289, 4.464]], "N": [[4.294, 0.276, 10.216], [2.929, 0.595, 4.177], [8.25, 9.95, 8.463], [8.283, 7.816, 2.431], [4.467, 10.229, 2.218], [5.972, 10.695, 7.608], [3.558, 0.801, 6.818], [3.925, 7.989, 5.674], [2.782, 8.436, 10.24], [1.238, 9.648, 6.476], [2.803, 5.859, 5.882], [7.457, 9.121, 4.889], [7.664, 6.302, 5.451], [8.151, 1.499, 5.136], [7.898, 2.427, 2.281], [4.975, 2.257, 2.721], [9.471, 7.916, 6.507], [6.913, 6.074, 0.505], [8.266, 3.955, 4.807], [0.735, 4.601, 7.299], [8.251, 4.494, 9.876], [5.597, 0.384, 4.753], [10.504, 3.262, 9.283], [0.485, 8.191, 1.77], [1.73, 2.483, 8.461], [8.239, 1.667, 9.362], [5.379, 7.086, 2.64], [10.204, 9.195, 4.148], [10.325, 2.248, 3.344], [6.114, 2.655, 6.724], [10.296, 0.577, 8.396], [9.138, 9.312, 0.241], [0.148, 8.609, 8.911]], "O": [[8.564, 3.531, 7.351], [5.168, 5.304, 6.711], [1.95, 2.708, 3.02], [3.771, 5.864, 1.206], [0.8, 4.414, 4.722], [7.367, 5.377, 3.12], [4.258, 2.993, 8.32], [4.173, 7.205, 8.214], [0.934, 1.201, 5.323], [8.476, 7.247, 9.174], [0.54, 1.133, 0.146], [3.0, 6.506, 3.297], [2.863, 3.238, 6.143], [0.967, 0.03, 2.573], [0.848, 7.185, 5.23], [0.25, 4.736, 2.202], [2.171, 8.721, 3.887], [6.53, 0.744, 0.831], [6.069, 3.215, 0.424], [8.083, 10.528, 3.062], [6.798, 8.388, 7.281], [1.251, 6.201, 9.93], [9.657, 6.526, 0.588], [5.804, 4.675, 9.072], [5.759, 8.901, 0.033], [1.963, 10.597, 8.884]], "Si": [[6.313, 2.222, 1.802], [7.319, 0.142, 4.563], [8.888, 3.212, 8.966], [5.312, 0.939, 6.38], [0.674, 10.031, 8.077], [2.533, 7.241, 4.814], [1.409, 7.735, 9.637], [9.152, 8.761, 9.364], [0.825, 9.164, 3.081], [8.693, 2.566, 3.748], [7.829, 7.858, 6.091], [7.725, 2.886, 6.076], [2.238, 0.245, 5.688], [1.287, 1.327, 3.677], [1.849, 4.51, 6.03], [4.095, 6.6, 6.692], [4.404, 0.857, 3.346], [5.365, 4.0, 7.597], [5.274, 10.299, 0.716], [0.51, 1.702, 9.35], [0.028, 8.569, 5.674], [6.67, 4.535, 10.468], [3.016, 2.316, 7.464], [8.588, 8.991, 3.606], [8.468, 6.109, 10.323], [0.609, 3.626, 3.252], [6.95, 6.644, 2.197], [9.593, 8.047, 1.257]], "Y": [[4.726, 7.082, 10.367], [5.887, 1.549, 9.426], [5.007, 8.825, 3.995], [3.909, 9.579, 8.383], [9.144, 0.851, 1.134], [9.856, 5.615, 6.073], [2.325, 10.487, 0.473], [1.503, 6.141, 1.366]]}}, "notes_on_the_results": {"known_limit": "Over the 6 cells of amorphous Si₇₀Y₁₈B₁₂ oxynitride with 57% N, 3 of the 30 B atoms have only two neighbours. The learned potential's fast quench often leaves such atoms, so boron's coordination here, and the properties that depend on it, needn't be a real glass's."}, "run_times": ["melt and quench on the learned potential PET-MAD-S 1.6 (with VASP's single points, to correct its pressure), 6 runs (100 atoms): 3,390 to 6,471 s each on 4 vCPUs (AMD EPYC, Intel Xeon).", "r²SCAN+rVV10 relaxation in VASP, 6 runs (100 atoms): 322 to 657 s each on 16 vCPUs (AMD EPYC).", "r²SCAN response to a field in VASP, 4 runs (100 atoms): 961 to 2,166 s each on 16 vCPUs (AMD EPYC).", "r²SCAN+rVV10 force constants in VASP, 4 runs (100 atoms): 483 to 592 s each on 16 vCPUs (AMD EPYC).", "r²SCAN+rVV10 elastic constants in VASP, 6 runs (100 atoms): 577 to 1,160 s each on 16 vCPUs (AMD EPYC, Intel Xeon).", "HSE06 levels in VASP, 4 runs (100 atoms): 146 to 222 s each on 16 vCPUs (AMD EPYC).", "r²SCAN optical spectrum in VASP, 4 runs (100 atoms): 390 to 806 s each on 16 vCPUs (AMD EPYC)."]}